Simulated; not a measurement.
{"formula": "BaS", "space_group": "Fm-3m", "property": "relaxed structure and ground state", "method": {"name": "PBE", "program": "VASP 6.6.1", "in_general": "The crystal is relaxed with density functional theory in VASP, a plane-wave PAW code, using PBE, a GGA functional, with spin. DFT starts from a learned potential's guess (PET-MAD or PET-OMat) where that lies near the starting structure, and from the starting structure too where the guess goes far. A few collinear magnetic orders are tried wherever a moment survives, and the relaxation keeps the starting symmetry unless such an order lowers it. All this is at 0 K, for perfectly ordered crystals, without zero-point energy, spin–orbit coupling, a Hubbard U or long-range dispersion forces. VASP gives the energies, forces and stresses, and our own optimiser moves the atoms and the cell, with the stress corrected for the finite cutoff."}, "values": {"volume_Å3_per_atom": 33.26, "density_g_per_cm3": 4.23, "formation_energy_eV_per_atom": -2.126, "band_gap_eV": 2.24, "least_direct_gap_eV": 2.35, "magnetic_order": "none"}, "structure": {"cell": {"a": 6.432}, "sites": [["Ba", "4a", 0, 0, 0], ["S", "4b", 0.5, 0.5, 0.5]], "relaxed_in": "PBE", "starting_structure": "a measured one from the Crystallography Open Database", "before_relaxation": {"space_group": "Fm-3m", "cell": {"a": 6.388}, "sites": [["Ba", "4a", 0, 0, 0], ["S", "4b", 0.5, 0.5, 0.5]]}}, "measured": ["Measured at an unlisted temperature: a = 6.388 Å (Wyckoff, Crystal Structures, volume 1, 1963; COD 9008600). The relaxed volume is 2.1% larger."], "notes_on_the_results": {"notes": ["Relaxed BaS: space group Fm-3m, 2 atoms in the primitive cell, 33.26 Å³ per atom, 4.23 g/cm³", "Neighbours: Ba has 6 S at 3.22 Å [BaS₆ octahedron]. S has 6 Ba at 3.22 Å.", "Formation energy: −2.126 eV per atom, from bcc Ba (space group Im-3m) and orthorhombic S₈ (space group Fddd).", "Magnetism: no moments survive from a start with parallel spins.", "Band gap (PBE): 2.24 eV, indirect, from Γ to X. The least direct gap is 2.35 eV, at X."]}, "run_times": {"this_calculation": ["VASP, PBE single point, 2 runs (2 atoms): 9 s (4×4×4 k-mesh, spin-polarised, light settings) and 10 s (7×7×7 k-mesh) on 16 vCPUs (AMD EPYC).", "The learned potential PET-OMat, finite-difference Hessian to precondition DFT's relaxation (2 atoms): 12 s on 4 vCPUs (AMD EPYC).", "VASP, PBE relaxation (2 atoms, 4×4×4 k-mesh, 2 steps): 12 s on 16 vCPUs (AMD EPYC).", "VASP, PBE single point with band energies (2 atoms, 5×5×5 k-mesh, bands at 66 k-points): 12 s on 16 vCPUs (AMD EPYC).", "Together these used 12 vCPU-minutes."]}}